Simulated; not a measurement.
{"formula": "LaYbSn", "space_group": "I4/mmm", "property": "plasma frequency and Fermi velocity", "method": {"name": "r²SCAN", "program": "The DFT code and BoltzTraP2 26.3.1", "known_error": "In our tests on 28 metals, its plasma frequencies missed the measured ones by 13% in the median and were mostly too high, most of all in the magnets Fe and FeSn, at 1.7 and 2.6 times the measured."}, "notes": ["BoltzTraP2 interpolated the bands from 1826 irreducible k-points. The sums over the Fermi surface are at 300 K, without spin–orbit coupling. The plasma frequency is Drude's, unscreened. All electrons are taken to have one mean free path λ, which isn't calculated. Correlations that make electrons heavier are left out.", "The remaining notes are on the crystal's structure and ground state.", "r²SCAN binds trivalent Yb too weakly, by about 0.6 eV for each Yb atom beyond its usual error, and divalent YbCl₂ by 0.4, in our tests against measurement. It also puts Yb's filled 4f levels too high, which narrows the gap of a compound of divalent Yb or closes it."], "caution": "The crystal's structure or ground state is in some doubt; see the notes after the results.", "values": {"plasma_frequency_eV": 1.16, "rms_fermi_velocity_1e5_m_per_s": 2.32, "resistivity_times_mean_free_path_1e-16_ohm_m2": 88.2, "lowest_plasma_frequency_eV": 1.08, "highest_plasma_frequency_eV": 1.2, "resistivity_times_mean_free_path_along_best_axis_1e-16_ohm_m2": 86.3, "resistivity_times_mean_free_path_along_worst_axis_1e-16_ohm_m2": 92.2}, "structure": {"cell": {"a": 4.749, "c": 17.184}, "sites": [["La", "4e", 0, 0, 0.172], ["Yb", "4c", 0, 0.5, 0], ["Sn", "4e", 0, 0, 0.366]], "relaxed_in": "r²SCAN", "starting_structure": "a guess, made by putting other elements into another crystal's structure, and relaxing or resizing it with learned potentials"}, "ground_state": {"method": "r²SCAN", "program": "dft", "energy_above_hull_meV_per_atom": 0, "magnetic_order": "none"}, "notes_on_the_results": {"notes": ["The plasma frequency is 1.20 eV in the ab plane and 1.08 along c, with a root mean square of 1.16. On their own k-mesh, these sums have 0.31 states per eV and atom at the Fermi level.", "The resistivity times λ is 86.3 × 10⁻¹⁶ Ω m² in the ab plane and 92.2 along c, with a harmonic mean of 88.2.", "The remaining notes are on the crystal's structure and ground state.", "Spin–orbit coupling takes the ground state's density of states at the Fermi level from 0.38 to 1.26 per eV per atom. So large a change may come from a sharp peak, and is then unreliable."]}, "run_times": {"this_property": ["r²SCAN single point with band energies, 2 runs (6 atoms, 243 k-points): 16 s (bands at 46 k-points) and 24 s (bands at 108 k-points) on 4 vCPUs (Intel Xeon).", "r²SCAN single point with band energies, 8 runs (6 atoms, 243 k-points): from 12 s (bands at 264 k-points) to 28 s (bands at 913 k-points) on 16 vCPUs (Intel Xeon), summing to 2.8 min.", "BoltzTraP2, band interpolation and Boltzmann transport, 5 runs (6 atoms, 18 bands): from 4 s (46 irreducible k-points) to 28 s (1,826 irreducible k-points) on 4 vCPUs (Intel Xeon), summing to 50 s.", "Together these used 50 vCPU-minutes."]}}